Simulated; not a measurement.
{"formula": "La2Cu2O5", "space_group": "P4_2/m", "property": "electric field gradients and quadrupole couplings", "method": {"name": "r²SCAN+U (U = 3 eV on Cu)", "program": "dft", "known_error": "In our tests on 74 crystals, none a known magnet or with a U, 83 quadrupole couplings lay typically 10% from the measured ones, but small ones can be far off, and in four salts with nearly degenerate d orbitals Fe's Mössbauer splittings were mostly 1.6 to 3 times too large."}, "notes": ["The gradients are for atoms at rest. Vzz is the tensor's principal value of largest size. A coupling is the size of eQVzz/h, for the isotope's tabulated quadrupole moment Q (Stone, IAEA, INDC(NDS)-0833, 2021). A site's number counts its element's sites in the structure's order.", "The remaining notes are on the crystal's structure and ground state.", "In our tests on ten oxides and oxychlorides of divalent Cu, the gap in r²SCAN with a U missed measured ones by 0.4 eV on average, and was from 1.0 too narrow to 0.4 too wide.", "r²SCAN+U can choose the wrong magnetic order, or give one to a crystal that really has none."], "caution": "Some of these results are doubtful; see the notes after them.", "values": {"sites": {"La": {"Vzz_1e21_V_per_m2": -9.66, "asymmetry": 0.55, "isotope": "139La", "quadrupole_coupling_size_MHz": 48.1, "highest_NQR_line_MHz": 9.98}, "Cu": {"Vzz_1e21_V_per_m2": -3.21, "asymmetry": 0.09, "Vzz_axis": "at 84° to its shortest bond (to O)", "isotope": "63Cu", "quadrupole_coupling_size_MHz": 17.1, "highest_NQR_line_MHz": 8.56}, "O1": {"Vzz_1e21_V_per_m2": -1.22, "asymmetry": 0.0, "isotope": "17O", "quadrupole_coupling_size_MHz": 0.756, "highest_NQR_line_MHz": 0.227}, "O2": {"Vzz_1e21_V_per_m2": 6.66, "asymmetry": 0.82, "isotope": "17O", "quadrupole_coupling_size_MHz": 4.12, "highest_NQR_line_MHz": 1.12}}}, "structure": {"cell": {"a": 6.641, "c": 5.558}, "sites": [["La", "4j", 0.1077, 0.268, 0], ["Cu", "4j", 0.4136, 0.6819, 0], ["O", "2e", 0, 0, 0.25], ["O", "8k", 0.2148, 0.5946, 0.2424]], "relaxed_in": "r²SCAN+U (U = 3 eV on Cu)", "starting_structure": "a calculated one from the Alexandria database"}, "ground_state": {"method": "r²SCAN+U", "program": "dft", "energy_above_hull_meV_per_atom": 24, "magnetic_order": "antiferromagnetic"}, "notes_on_the_results": {"notes": ["Among the atoms of Cu, Vzz lies along 4 different directions.", "By Löwdin's projections, Cu's d orbitals hold 9.35 electrons, and dxy + dx²−y² − (dxz + dyz)/2 − dz² is −0.50, with z along the axis of Vzz. These counts move charge from anions to cations, so they compare only between sites with like neighbours, and to about 0.03 electron. A positive imbalance makes Vzz more positive, but uneven p orbitals, which aren't counted, often outweigh it.", "The gradients are those of the magnetic state, whose order, uneven filling of the orbitals or slight distortion can give a site a gradient or an asymmetry that the structure's symmetry forbids. Where it makes a site's atoms differ, the largest is given. Vzz runs from −6.09 to +6.66 at O2. An NQR line leaves out the hyperfine field of that order, which would split it.", "Where the asymmetry is near 1, Vzz's sign and axis say little.", "The remaining notes are on the crystal's structure and ground state.", "Another structure of this formula, a measured one (COD 2005541) in space group Pbam, lies 6 meV per atom below the crystal.", "The electrons with a U may settle in several states, and this is the lowest that a search found in this cell."]}, "run_times": {"this_property": ["r²SCAN+U single point with electric field gradients (36 atoms, 96 k-points, spin-polarised): 54 s on 16 vCPUs (AMD EPYC).", "r²SCAN+U single point (36 atoms, 96 k-points, spin-polarised): 55 s on 16 vCPUs (AMD EPYC).", "Together these used 29 vCPU-minutes."]}}